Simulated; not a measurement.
{"formula": "VHI4", "space_group": "C2/c", "property": "Bader charges", "method": {"name": "r²SCAN+U+rVV10 (U = 1 eV on V), with Bader's analysis of the density", "program": "our DFT code", "known_error": "In our tests on over 100 crystals, our DFT code's and VASP's mean charges of an element differed by 0.01 e in the median, and by about 0.3 e at most, in perchlorates, where our DFT code's match a calculation with all the electrons."}, "notes": ["Sites are numbered by element in the order of the structure's list, and are given only where an element's atoms differ by 0.05 e or more.", "A Bader charge is not an oxidation state: in a salt it's usually smaller, and in an alloy it also counts how the atoms share the space.", "Our own script averages the atoms' charges, and gives any maximum of the density on a bond between two like atoms of a non-metal or metalloid to those atoms.", "The values leave out spin–orbit coupling.", "The remaining notes are on the crystal's structure and ground state.", "In our tests on five chlorides and bromides, the gap in r²SCAN with a U was up to 1.5 eV too narrow.", "With spin–orbit coupling a gap in r²SCAN+U+rVV10 is usually too narrow, so it needn't be nearer the real one than the gap without.", "r²SCAN+U+rVV10 can choose the wrong magnetic order, or give one to a crystal that really has none."], "caution": "The crystal's structure or ground state is in some doubt; see the notes after the results.", "values": {"mean_charges_e": {"V": 1.42, "H": 0.11, "I": -0.38}, "charges_of_unlike_sites_e": {"I1": -0.47, "I2": -0.29}, "mean_basin_volumes_Å3": {"V": 11.6, "H": 5.4, "I": 44.5}}, "structure": {"cell": {"a": 6.509, "b": 19.51, "c": 7.042, "beta": 91.71}, "sites": [["V", "4e", 0, 0.0492, 0.25], ["H", "4e", 0, 0.6467, 0.25], ["I", "8f", 0.2385, 0.0489, 0.5855], ["I", "8f", 0.2475, 0.1523, 0.1042]], "relaxed_in": "r²SCAN+U+rVV10 (U = 1 eV on V)", "starting_structure": "a calculated one from the Alexandria database"}, "ground_state": {"method": "r²SCAN+U+rVV10", "program": "our DFT code", "energy_above_hull_meV_per_atom": 62, "magnetic_order": "ferromagnetic", "kind_of_order_is_decided_in_this_method": false}, "notes_on_the_results": {"notes": ["The basins leave out 13% of the cell, where the density is under 0.001 electrons per bohr³.", "The remaining notes are on the crystal's structure and ground state.", "The magnetic order is undecided, since the lowest states are too close to rank with confidence."]}, "run_times": {"this_property": ["Our DFT code, r²SCAN+U+rVV10 single point with Bader charges (12 atoms, 96 k-points, spin-polarised): 35 s on 16 vCPUs (AMD EPYC)."]}}